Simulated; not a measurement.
{"formula": "BiCu2Cl6", "space_group": "C2", "property": "Bader charges", "method": {"name": "r²SCAN+U+rVV10 (U = 3 eV on Cu), with Bader's analysis of the density", "program": "our DFT code", "known_error": "In our tests on over 100 crystals, our DFT code's and VASP's mean charges of an element differed by 0.01 e in the median, and by about 0.3 e at most, in perchlorates, where our DFT code's match a calculation with all the electrons."}, "notes": ["Sites are numbered by element in the order of the structure's list, and are given only where an element's atoms differ by 0.05 e or more.", "A Bader charge is not an oxidation state: in a salt it's usually smaller, and in an alloy it also counts how the atoms share the space.", "Our own script averages the atoms' charges, and gives any maximum of the density on a bond between two like atoms of a non-metal or metalloid to those atoms.", "The values leave out spin–orbit coupling.", "The remaining notes are on the crystal's structure and ground state.", "In our tests on five chlorides and bromides, the gap in r²SCAN with a U was up to 1.5 eV too narrow.", "r²SCAN+U+rVV10 can choose the wrong magnetic order, or give one to a crystal that really has none.", "Where Cu is beyond divalent, the gap and the moments can be false: r²SCAN with a U gave both to LaCuO₃, whose films are paramagnetic metals (Wang et al., arXiv:2504.07369, 2025).", "With a U, an order of the d orbitals can distort a crystal far more than it really does."], "caution": "The crystal's structure or ground state is in some doubt; see the notes after the results.", "values": {"mean_charges_e": {"Bi": 1.75, "Cu": 0.81, "Cl": -0.56}, "charges_of_unlike_sites_e": {"Cl1": -0.56, "Cl2": -0.61, "Cl3": -0.55, "Cl4": -0.61, "Cl5": -0.54, "Cl6": -0.5}, "mean_basin_volumes_Å3": {"Bi": 20.5, "Cu": 13.9, "Cl": 28.8}}, "structure": {"cell": {"a": 12.335, "b": 11.516, "c": 6.357, "beta": 101.41}, "sites": [["Bi", "2a", 0, 0, 0], ["Bi", "2b", 0, 0.2285, 0.5], ["Cu", "4c", 0.14, 0.6749, 0.9901], ["Cu", "4c", 0.1477, 0.5531, 0.5636], ["Cl", "4c", 0.1188, 0.698, 0.3327], ["Cl", "4c", 0.127, 0.186, 0.8962], ["Cl", "4c", 0.1299, 0.8508, 0.8452], ["Cl", "4c", 0.1313, 0.042, 0.3908], ["Cl", "4c", 0.1316, 0.3818, 0.3755], ["Cl", "4c", 0.1345, 0.4967, 0.8836]], "relaxed_in": "r²SCAN+U+rVV10 (U = 3 eV on Cu)", "starting_structure": "a calculated one from the Alexandria database"}, "ground_state": {"method": "r²SCAN+U+rVV10", "program": "our DFT code", "energy_above_hull_meV_per_atom": 56, "magnetic_order": "ferromagnetic", "kind_of_order_is_decided_in_this_method": false}, "notes_on_the_results": {"notes": ["The remaining notes are on the crystal's structure and ground state.", "The crystal's relaxation began in space group C2/c with 18 atoms in the primitive cell, and didn't keep that symmetry.", "The magnetic order is undecided, since the lowest states are too close to rank with confidence.", "The gap depends on the order: in r²SCAN+U+rVV10 and on the same k-points, another state, with opposed spins and no net moment, has a gap that is 0.09 eV wider."]}, "run_times": {"this_property": ["Our DFT code, r²SCAN+U+rVV10 single point with Bader charges (36 atoms, 120 k-points, spin-polarised): 9.8 min on 16 vCPUs (Intel Xeon)."]}}